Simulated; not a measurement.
{"formula": "NH4HCO3", "space_group": "Pccn", "property": "Bader charges", "method": {"name": "r²SCAN+rVV10, with Bader's analysis of the density", "program": "our DFT code", "known_error": "In our tests on over 100 crystals, our DFT code's and VASP's mean charges of an element differed by 0.01 e in the median, and by about 0.3 e at most, in perchlorates, where our DFT code's match a calculation with all the electrons."}, "notes": ["Sites are numbered by element in the order of the structure's list, and are given only where an element's atoms differ by 0.05 e or more.", "A Bader charge is not an oxidation state: in a salt it's usually smaller, and in an alloy it also counts how the atoms share the space.", "Our own script averages the atoms' charges, and gives any maximum of the density on a bond between two like atoms of a non-metal or metalloid to those atoms.", "The remaining notes are on the crystal's structure and ground state.", "In a crystal of molecules, the gap in r²SCAN+rVV10 was typically 35 to 45% narrower than by G₀W₀ in our tests."], "values": {"mean_charges_e": {"C": 2.36, "H": 0.54, "O": -1.28, "N": -1.21}, "charges_of_unlike_sites_e": {"H1": 0.66, "H2": 0.49, "H3": 0.52, "H4": 0.52, "H5": 0.51, "O1": -1.29, "O2": -1.25, "O3": -1.31}, "mean_basin_volumes_Å3": {"C": 3.2, "H": 2.3, "O": 16.3, "N": 15.5}}, "structure": {"cell": {"a": 6.93, "b": 10.649, "c": 8.657}, "sites": [["C", "8e", 0.0084, 0.2453, 0.1582], ["H", "8e", 0.0259, 0.7296, 0.1212], ["H", "8e", 0.1248, 0.5298, 0.8684], ["H", "8e", 0.1629, 0.5589, 0.4522], ["H", "8e", 0.1892, 0.0696, 0.8402], ["H", "8e", 0.197, 0.0651, 0.5123], ["O", "8e", 0.0165, 0.6923, 0.4709], ["O", "8e", 0.0415, 0.6775, 0.2186], ["O", "8e", 0.0739, 0.1448, 0.6762], ["N", "8e", 0.2424, 0.012, 0.4192]], "relaxed_in": "r²SCAN+rVV10", "starting_structure": "a measured one from the Crystallography Open Database"}, "ground_state": {"method": "r²SCAN+rVV10", "program": "our DFT code", "energy_above_hull_meV_per_atom": 0, "magnetic_order": "none"}, "notes_on_the_results": {"notes": ["The remaining notes are on the crystal's structure and ground state.", "Its volume ends 6% smaller than in the measured structure from which it began. The calculation leaves out thermal and zero-point expansion."]}, "run_times": {"this_property": ["Our DFT code, r²SCAN+rVV10 single point with Bader charges (80 atoms, 72 k-points): 76 s on 16 vCPUs (Intel Xeon)."]}}